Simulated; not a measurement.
{"formula": "Rb4NaPu3O8", "space_group": "C2/m", "property": "Bader charges", "method": {"name": "r²SCAN+U (U = 1 eV on Pu), with Bader's analysis of the density", "program": "our DFT code", "known_error": "In our tests on over 100 crystals, our DFT code's and VASP's mean charges of an element differed by 0.01 e in the median, and by about 0.3 e at most, in perchlorates, where our DFT code's match a calculation with all the electrons."}, "notes": ["Sites are numbered by element in the order of the structure's list, and are given only where an element's atoms differ by 0.05 e or more.", "A Bader charge is not an oxidation state: in a salt it's usually smaller, and in an alloy it also counts how the atoms share the space.", "Our own script averages the atoms' charges, and gives any maximum of the density on a bond between two like atoms of a non-metal or metalloid to those atoms.", "The values leave out spin–orbit coupling.", "The remaining notes are on the crystal's structure and ground state.", "The ground state's two gaps alone don't show whether spin–orbit coupling has inverted the bands.", "With spin–orbit coupling a gap in r²SCAN+U is usually too narrow, unless the bands are inverted, so it needn't be nearer the real one than the gap without.", "r²SCAN+U can choose the wrong magnetic order, or give one to a crystal that really has none.", "With a U, an order of the f orbitals can distort a crystal far more than it really does."], "caution": "The crystal's structure or ground state is in some doubt; see the notes after the results.", "values": {"mean_charges_e": {"Rb": 0.81, "Na": 0.87, "Pu": 2.23, "O": -1.35}, "charges_of_unlike_sites_e": {"Pu1": 2.07, "Pu2": 2.31}, "mean_basin_volumes_Å3": {"Rb": 23.9, "Na": 8.8, "Pu": 17.5, "O": 16.1}}, "structure": {"cell": {"a": 12.356, "b": 7.142, "c": 7.68, "beta": 122.55}, "sites": [["Rb", "2a", 0, 0, 0], ["Rb", "2b", 0, 0.5, 0], ["Rb", "4e", 0.25, 0.25, 0], ["Na", "2c", 0, 0, 0.5], ["Pu", "2d", 0, 0.5, 0.5], ["Pu", "4f", 0.25, 0.25, 0.5], ["O", "4i", 0.2407, 0, 0.6763], ["O", "4i", 0.2695, 0, 0.3172], ["O", "8j", 0.0379, 0.2667, 0.3228]], "relaxed_in": "r²SCAN+U (U = 1 eV on Pu)", "starting_structure": "a calculated one from the Alexandria database"}, "ground_state": {"method": "r²SCAN+U", "program": "our DFT code", "energy_above_hull_meV_per_atom": 0, "magnetic_order": "ferromagnetic", "kind_of_order_is_decided_in_this_method": false}, "notes_on_the_results": {"notes": ["The remaining notes are on the crystal's structure and ground state.", "The crystal's relaxation began in space group R-3m with 16 atoms in the primitive cell, and didn't keep that symmetry.", "The ground state's moments on plutonium are the spins alone, without the orbital moments that spin–orbit coupling brings. The real moments on plutonium, and their order, may be quite different, or they may vanish.", "The magnetic order is undecided, since the lowest states are too close to rank with confidence."]}, "run_times": {"this_property": ["Our DFT code, r²SCAN+U single point with Bader charges (16 atoms, 200 k-points, spin-polarised): 2.0 min on 16 vCPUs (Intel Xeon)."]}}